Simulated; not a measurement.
{"formula": "Ca2(SO4)2·H2O", "space_group": "C2", "property": "relaxed structure and formation energy", "method": {"name": "r²SCAN", "program": "dft", "known_error": "On oxides and halides in our tests, it missed measured formation enthalpies by 0.07 eV per atom and volumes by 1% on average. Its competing phases and elements may have used any of our builds. Put on one zero, their energies agreed within 0.13 meV per atom in nine of ten, but about one magnetic run in fifty ended in another state."}, "notes": ["DFT took every step of the relaxation. No distortion of lower symmetry was looked for, except any that an order of spins or orbitals brings, so the crystal may be unstable against one.", "The hull is built from a list of measured and predicted phases of these elements, in the same method. Most of those were relaxed by a learned potential and then loosely by DFT, which in a few left the potential's cell as it was.", "A label such as Ca1 counts that element's sites, in the structure's order.", "The formation energy is relative to fcc Ca, H₂ molecules, orthorhombic S₈ and O₂ molecules.", "The gap in r²SCAN is typically 20 to 30% too narrow, by our tests."], "values": {"formation_energy_eV_per_atom": -2.113, "energy_above_hull_meV_per_atom": 9, "cohesive_energy_eV_per_atom": 4.8, "band_gap_eV": 6.67, "gap_is_direct": true, "least_direct_gap_eV": 6.67, "density_g_per_cm3": 2.75, "volume_Å3_per_atom": 11.68, "magnetic_order": "none", "dimensions_of_bonding": 3, "is_polar": true, "nearest_neighbours_Å": {"H–O": 0.96, "S–O": 1.47, "Ca–O": 2.34}, "neighbours": {"Ca1": "9 O at 2.37 to 2.69 Å", "Ca2 and Ca3": "8 O at 2.35 to 2.63 Å", "Ca4": "9 O (8 at 2.34 to 2.63 and 1 at 2.94 Å)", "H1": "1 O at 0.96 Å, facing 1 O at 2.21 Å (O–H···O 142°)", "H2 and H3": "1 O at 0.97 Å, facing 1 O at 2.00 Å (O–H···O 169 to 171°)", "S1, S2 and S3": "4 O at 1.47 to 1.50 Å", "O1 and O10": "2 H at 0.96 to 0.97 Å (106° apart) and 1 Ca at 2.34 to 2.37 Å", "O2, O3, O4, O5, O7, O8, O9, O11, O12, O13 and O14": "1 S at 1.47 to 1.50 Å and 2 Ca at 2.35 to 2.69 Å", "O6": "1 S at 1.47 Å and 2 Ca at 2.41 and 2.94 Å"}, "shortest_distances_of_other_pairs_Å": {"Ca–S": 3.1}, "lowest_mixture_of_other_formulas": [{"formula": "CaSO4", "space_group": "Cmcm", "share_of_atoms": 0.8, "formation_energy_eV_per_atom": -2.392, "structure_is_from": "the Materials Project"}, {"formula": "H2O", "space_group": "Cmc2_1", "share_of_atoms": 0.2, "formation_energy_eV_per_atom": -1.045, "structure_is_from": "the Materials Project"}], "energy_above_that_mixture_meV_per_atom": 9}, "measured": ["Measured at an unlisted temperature: a = 17.513 Å, b = 6.927 Å, c = 12.032 Å and β = 133.66° (Bezou et al., Journal of Solid State Chemistry, 1995; COD 9012209). The relaxed volume is 0.5% smaller. In the measured cell, the relaxed fractional coordinates put the farthest atom 0.53 Å from its measured place.", "The calculation began from the structure of COD 9017373 (Zeitschrift für Kristallographie 205, 99, 1993).", "Measured: density 2.731 g/cm³ (bassanite, from X-ray cell).", "Measured: density 2.71 g/cm³ (bassanite, from X-ray cell).", "Measured: volume 11.73 Å³/atom (diffraction)."], "structure": {"cell": {"a": 17.47, "b": 6.92, "c": 12.016, "beta": 133.64}, "sites": [["Ca", "2a", 0, 0, 0], ["Ca", "2b", 0, 0.4935, 0.5], ["Ca", "4c", 0.1644, 0.2912, 0.4004], ["Ca", "4c", 0.1621, 0.8376, 0.8789], ["H", "4c", -0.0288, 0.5743, 0.0275], ["H", "4c", 0.2355, 0.1238, 0.7878], ["H", "4c", 0.1748, 0.9837, 0.6493], ["S", "4c", 0.0796, 0.3297, 0.8545], ["S", "4c", 0.0863, 0.8093, 0.3626], ["S", "4c", 0.2472, 0.4948, 0.7479], ["O", "2a", 0, 0.6581, 0], ["O", "4c", 0.0113, 0.3249, 0.6852], ["O", "4c", 0.0127, 0.8901, 0.2056], ["O", "4c", 0.0089, 0.2838, 0.879], ["O", "4c", 0.0219, 0.7547, 0.3952], ["O", "4c", 0.128, 0.5205, 0.9201], ["O", "4c", 0.1658, 0.9596, 0.4747], ["O", "4c", 0.1653, 0.1855, 0.9304], ["O", "4c", 0.1477, 0.6448, 0.38], ["O", "4c", 0.1916, 1.0094, 0.7432], ["O", "4c", 0.1791, 0.1191, 0.2421], ["O", "4c", 0.1704, 0.6108, 0.7341], ["O", "4c", 0.1835, 0.372, 0.6084], ["O", "4c", 0.1876, 0.873, 0.1123]], "relaxed_in": "r²SCAN", "before_relaxation": {"source": "a measured one from the Crystallography Open Database", "space_group": "C2", "cell": {"a": 17.458, "b": 6.931, "c": 12.028, "beta": 133.37}, "sites": [["Ca", "2a", 0, 0, 0], ["Ca", "2b", 0, 0.5, 0.5], ["Ca", "4c", 0.1667, 0.3171, 0.3943], ["Ca", "4c", 0.1667, 0.8171, 0.8943], ["H", "4c", 0, 0.7157, 0.072], ["H", "4c", 0.167, 0.0677, 0.788], ["H", "4c", 0.167, 0.8517, 0.717], ["S", "4c", 0.0833, 0.3199, 0.8585], ["S", "4c", 0.0833, 0.8199, 0.3585], ["S", "4c", 0.25, 0.4943, 0.75], ["O", "2a", 0, 0.6432, 0], ["O", "4c", 0.0111, 0.3549, 0.6935], ["O", "4c", 0.0111, 0.8549, 0.1935], ["O", "4c", 0.0173, 0.2707, 0.8882], ["O", "4c", 0.0173, 0.7707, 0.3882], ["O", "4c", 0.1493, 0.4882, 0.9478], ["O", "4c", 0.1493, 0.9882, 0.4478], ["O", "4c", 0.1556, 0.1632, 0.9018], ["O", "4c", 0.1556, 0.6632, 0.4018], ["O", "4c", 0.1667, 0.9955, 0.716], ["O", "4c", 0.1778, 0.1161, 0.2417], ["O", "4c", 0.1778, 0.6161, 0.7417], ["O", "4c", 0.184, 0.3753, 0.6115], ["O", "4c", 0.184, 0.8753, 0.1115]]}}, "notes_on_the_results": {"notes": ["Through their 9 O, Ca1 and Ca4 each share edges with 4 Ca and 2 S, and corners with 4 S. Through their 8 O, Ca2 and Ca3 each share edges with 4 Ca and 2 S, and corners with 4 S. Through its 4 O, each S shares edges with 2 Ca, and corners with 4 Ca.", "Started from a learned potential's guess instead, DFT ends with 6 of the 45 atoms over 0.15 Å from the places that are given, by up to 0.89 Å for H. That is 34 meV higher for all 45 atoms together.", "Another structure of this formula, one from the Materials Project in space group P3_1, lies 7 meV per atom above the crystal.", "No moments survive from a start with parallel spins.", "The band gap is direct, at Γ. The valence bands are as high at the zone-boundary point k = (0.5, 0.5, −0.5), to within 0.01 eV. Here k is in the reciprocal axes of the conventional cell."]}, "run_times": {"relaxation_and_ground_state": ["The learned potential PET-MAD, first guess at the structure, which DFT may not use (45 atoms): 41 s on 4 vCPUs (Intel Xeon).", "r²SCAN single point, 4 runs (45 atoms): from 26 s (24 k-points, spin-polarised) to 44 s (81 k-points) on 16 vCPUs (Intel Xeon), summing to 2.3 min.", "r²SCAN relaxation, 3 runs (45 atoms): from 22 s (24 k-points, 4 steps) to 46 s (24 k-points, 10 steps) on 16 vCPUs (Intel Xeon), summing to 1.8 min.", "r²SCAN single point with band energies, 2 runs (45 atoms, 24 k-points): 34 s (bands at 22 k-points) and 49 s (bands at 47 k-points) on 16 vCPUs (Intel Xeon).", "Together these used 91 vCPU-minutes."]}}